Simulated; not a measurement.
{"formula": "TaRuSb", "space_group": "F-43m", "property": "point defect", "of": {"defect": "Ru vacancy"}, "method": {"name": "r²SCAN supercell at one k-point, searched from several starting structures in PBEsol, corrected for its size, and set against HSE06's band edges", "program": "VASP 6.6.1, with our DFT code for the band edges and the permittivity, and pydefect 0.10.1 for the correction", "known_error": "This sort of defect wasn't checked systematically, but donors' levels deeper than 0.1 eV were 0.4 eV from measured ones on average, and anion vacancies' 0.6 eV; formation energies were 0.5 eV off for Schottky and Frenkel pairs, nearly all in halides, and a like calculation of neutral oxygen vacancies was 0.8 eV off."}, "notes": ["Charges from +2 to −2 were calculated, in a supercell of 48 atoms whose images lie 10.7 Å apart. There, at one mean-value k-point, away from Γ, VASP relaxed eight defect structures with PBEsol, and then, with r²SCAN, the best at each charge that the defect held. A relaxation stops, often at its first step in the second functional, once it is predicted to gain under 4 meV more in the first or 8 meV in the second, and that gain is counted. One that runs out of steps may have up to 50 meV left. The size correction (after Kumagai and Oba) uses a static permittivity of 30."], "caution": "The crystal's structure or ground state is in some doubt; see the notes after the results.", "values": {"host_band_gap_eV": 1.29, "stable_charges": [2, 1, 0], "transition_levels": [{"charges": "+2/+1", "above_valence_band_eV": 1.27, "below_conduction_band_eV": 0.02, "kind": "shallow donor"}, {"charges": "+1/0", "above_valence_band_eV": 1.29, "below_conduction_band_eV": 0.01, "kind": "shallow donor"}], "formation_energy_with_fermi_level_at_valence_band_top_eV": {"+2": 1.07, "+1": 2.35, "0": 3.63}, "formation_energy_with_fermi_level_in_mid_gap_eV": 2.37, "growth_for_these_energies": {"favours_the_defect": "most", "chemical_potentials_from_elements_at_0_K_eV": {"Ru": -0.99}, "in_equilibrium_with": ["solid TaSb₂ from the Materials Project", "solid Ta₅Sb₄ from the Materials Project"]}, "opposite_growth": {"chemical_potentials_from_elements_at_0_K_eV": {"Ru": -0.09}, "in_equilibrium_with": ["solid RuSb₂ from the Materials Project", "solid Ta₃Ru₅ (structure by analogy)"], "adds_to_formation_energy_eV": 0.9}}, "structure": {"cell": {"a": 6.153}, "sites": [["Ta", "4a", 0, 0, 0], ["Ru", "4c", 0.25, 0.25, 0.25], ["Sb", "4b", 0.5, 0.5, 0.5]], "relaxed_in": "r²SCAN", "starting_structure": "a calculated one from the Materials Project"}, "ground_state": {"method": "r²SCAN", "program": "our DFT code", "energy_above_hull_meV_per_atom": 0, "magnetic_order": "none"}, "notes_on_the_results": {"notes": ["Aligned by the mean electrostatic potential, HSE06's valence-band top lies 0.28 eV below r²SCAN's, and its conduction-band bottom 0.16 eV above r²SCAN's, whose gap is 0.86 eV with the supercell's settings. These values leave out spin–orbit coupling, which narrows the ground state's gap by 0.03 eV. Unless it is said below, a deep level stays put while those edges move, so its depth changes by that edge's shift.", "The level (+2/+1) is shallow: no deeper state of its electron was found by a search that began in PBEsol, and a hydrogen-like model with a calculated band mass of 0.33 free-electron masses binds it by roughly 0.02 eV. The level (+1/0) is shallow: no deeper state of its electron was found by a search that began in PBEsol, and a hydrogen-like model with a calculated band mass of 0.33 free-electron masses binds it by under 0.01 eV.", "At a charge of +2, its 4 nearest Ta (at first 2.66 Å away) move by under 0.05 Å on average, and its 4 nearest Sb (at first 2.66 Å away) move about 0.1 Å inwards.", "This method can miss carriers that trap themselves on low-spin Co in its oxides, so it may miss one on Ru here, and a shallow level may in truth be deep. No search was made for a distortion that traps its electron on the host's atoms, and one so light is taken to stay free.", "The remaining notes are on the crystal's structure and ground state.", "Without spin–orbit coupling, a narrow gap in r²SCAN of a compound of Sb, Te, Hg or Tl can be too wide as well as too narrow."]}, "run_times": {"this_property": ["Our DFT code, r²SCAN single point (3 atoms, 6×6×6 k-mesh): 5 s on 4 vCPUs (AMD EPYC).", "Our DFT code, HSE06 single point with band energies (3 atoms, 6×6×6 k-mesh, bands at 3 k-points): 19 s on 16 vCPUs (AMD EPYC).", "Our DFT code, r²SCAN single point with band energies (3 atoms, 7×7×7 k-mesh, bands at 4 k-points): 5 s on 4 vCPUs (AMD EPYC).", "Our DFT code, r²SCAN DFPT Γ-point phonons, permittivity and Born charges with their ground state (3 atoms, 6×6×6 k-mesh, further k-points of its own for the field's response): 13 s on 4 vCPUs (AMD EPYC).", "pydefect, finite-size charge corrections, 7 runs: 3 to 4 s each on 4 vCPUs (AMD EPYC), summing to 22 s.", "Its runs, timed or not, include those on the perfect crystal, and any on an element, but not those behind its hull of competing phases."]}}